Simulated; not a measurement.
{"material": "amorphous Si₀.₉Ge₀.₁O₂ on Si", "family": "amorphous insulators on silicon, germanium and other cubic channels", "design": {"channel": "Si", "host": "Si", "guest": "Ge", "share": 0.1, "nitrogen": 0}, "what": "one periodic stack of amorphous Si₀.₉Ge₀.₁O₂ and Si(001), with two interfaces", "formula": "Ge4O100Si126", "method": "A stack is periodic, with two abrupt interfaces on Si(001), and has no native oxide, interlayer, hydrogen or fixed charge. The insulator has just enough extra anions to take the electrons of the faces' cut bonds. The insulator was melted and quenched between the faces by the learned potential PET-MAD, with every mass set to 25 u, under restraints that keep the channel whole, its back bonds free of anions, the anions apart and the film unpolarised. Then r²SCAN relaxed it for up to about eight steps at one k-point, with the channel's inner planes held, and lined up the two sides by the potentials at their atoms. The insulator's edges are medians over 6 cells of the glass alone, which PET-MAD quenched and r²SCAN relaxed. They are from PBE0 with 1/ε∞ of exact exchange, in one snapshot of PET-MAD's zero-point and 300 K vibrations. The channel's edges are HSE06's at r²SCAN's lattice, with the valence edge raised as spin–orbit coupling raises r²SCAN's. The code is our DFT code, but for the channel's lattice and spin–orbit shift and the glass's ε∞, which are VASP's.", "check_against_measurements": {"summary": "This method failed its check, against internal photoemission from one group on 12 channels and photoemission from seven groups on silicon. Between channels, a change in the insulator's conduction edge over the channel's valence edge was 0.68 eV off (root mean square), where 0.5 was allowed and predicting no change gives 0.70. A change of insulator was 0.69 eV off for electrons, against 0.64, and 0.87 for holes, against 0.92. Without silica, both were about twice as far off as predicting no change. Against internal photoemission, the conduction edges of insulators other than silica lay 0.5 eV too low on silicon, on average, and 0.5 eV too high on germanium. Barriers for holes were 0.7 eV too high on average, and Al₂O₃'s and HfO₂'s on silicon 0.9 to 2.3 eV too high. Nine of the alloy channels weren't compared, SiGe among them. The channel's gap, which the barrier for electrons subtracts, is unchecked, as are the density, the permittivity and the bonds.", "properties": {}}, "caveats": ["The potential feels no long-range field, and it sets where the ions near the interface end up, and so the interface's dipole. Melting eight pairs again in r²SCAN moved their mean barriers by up to 0.7 eV, and the standard errors leave that out.", "A stack has a gap if r²SCAN gives it over 0.3 eV at its one k-point. The others are averaged in, and the mean is unsound if they are the majority.", "By our own rule, a cell is partly crystallised if its cations' strongest Bragg peak is over half a perfect crystal's. Glassy ones have 0.15 to 0.4 of it, and some lie between.", "The hybrid's gaps of these glasses can miss those of real films by about 2 eV either way. Silica's is 9.9 eV against a measured 8.9 (Afanas'ev and Stesmans, 2000)."], "against_photoemission": "This very pair wasn't compared. In the check's SiO₂ on Si, the insulator's conduction edge over the channel's valence edge is 0.11 eV below the median of 3 series of measurements (whose values span 0.2 eV), and the barrier for holes is 1.13 eV above the median of 5 series of measurements (whose values span 0.5 eV). This design may miss by another amount.", "this_stack": {"electron_barrier_ev": null, "hole_barrier_ev": null, "r2scan_gap_at_one_k_point_ev": 0.043}, "mean_of_all_stacks": {"electron_barrier_ev": null, "hole_barrier_ev": null, "percent_with_a_gap": 40.0}, "partly_crystallised": false, "strongest_bragg_peak_of_the_cations": 0.207, "mean_atom_of_the_channel_faces": {"bonds_to_insulator_anions": 2.062, "bonds_to_insulator_cations": 0.0, "bonds_along_the_face": 0.0, "share_with_under_four_bonds": 0.0}, "largest_force_left_ev_angstrom": 0.103, "quench_ps": 13.8, "structure_from_learned_potential": {"lattice_angstrom": [[10.88, 0.0, 0.0], [0.0, 10.88, 0.0], [0.0, 0.0, 32.364]], "sites_fractional": [["Si", 0.0339, 0.0329, 0.4178], ["Si", 0.2342, 0.2471, 0.4232], ["Si", 0.9629, 0.4772, 0.4284], ["Si", 0.2655, 0.8004, 0.4173], ["Si", 0.468, 0.0098, 0.4215], ["Si", 0.7618, 0.2632, 0.4178], ["Si", 0.5062, 0.5586, 0.4286], ["Si", 0.7279, 0.7509, 0.4196], ["Si", 0.118, 0.3843, 0.3826], ["Si", 0.3656, 0.1403, 0.3761], ["Si", 0.1286, 0.8933, 0.3724], ["Si", 0.3682, 0.6411, 0.3802], ["Si", 0.6096, 0.3868, 0.3856], ["Si", 0.8777, 0.1286, 0.3773], ["Si", 0.617, 0.8926, 0.38], ["Si", 0.8761, 0.6332, 0.3831], ["Si", 0.0034, 0.2559, 0.3367], ["Si", 0.2576, 0.0092, 0.3326], ["Si", 0.0013, 0.7512, 0.3376], ["Si", 0.2482, 0.504, 0.3392], ["Si", 0.5023, 0.2584, 0.3379], ["Si", 0.7513, 0.002, 0.3367], ["Si", 0.5012, 0.7563, 0.337], ["Si", 0.7478, 0.5029, 0.3401], ["Si", 0.125, 0.125, 0.2941], ["Si", 0.375, 0.375, 0.2941], ["Si", 0.125, 0.625, 0.2941], ["Si", 0.375, 0.875, 0.2941], ["Si", 0.625, 0.125, 0.2941], ["Si", 0.875, 0.375, 0.2941], ["Si", 0.625, 0.625, 0.2941], ["Si", 0.875, 0.875, 0.2941], ["Si", 0.0, 0.0, 0.2521], ["Si", 0.25, 0.25, 0.2521], ["Si", 0.0, 0.5, 0.2521], ["Si", 0.25, 0.75, 0.2521], ["Si", 0.5, 0.0, 0.2521], ["Si", 0.75, 0.25, 0.2521], ["Si", 0.5, 0.5, 0.2521], ["Si", 0.75, 0.75, 0.2521], ["Si", 0.125, 0.375, 0.2101], ["Si", 0.375, 0.125, 0.2101], ["Si", 0.125, 0.875, 0.2101], ["Si", 0.375, 0.625, 0.2101], ["Si", 0.625, 0.375, 0.2101], ["Si", 0.875, 0.125, 0.2101], ["Si", 0.625, 0.875, 0.2101], ["Si", 0.875, 0.625, 0.2101], ["Si", 0.0, 0.25, 0.1681], ["Si", 0.25, 0.0, 0.1681], ["Si", 0.0, 0.75, 0.1681], ["Si", 0.25, 0.5, 0.1681], ["Si", 0.5, 0.25, 0.1681], ["Si", 0.75, 0.0, 0.1681], ["Si", 0.5, 0.75, 0.1681], ["Si", 0.75, 0.5, 0.1681], ["Si", 0.125, 0.125, 0.1261], ["Si", 0.375, 0.375, 0.1261], ["Si", 0.125, 0.625, 0.1261], ["Si", 0.375, 0.875, 0.1261], ["Si", 0.625, 0.125, 0.1261], ["Si", 0.875, 0.375, 0.1261], ["Si", 0.625, 0.625, 0.1261], ["Si", 0.875, 0.875, 0.1261], ["Si", 0.0115, 0.9921, 0.0862], ["Si", 0.2491, 0.2491, 0.0834], ["Si", 0.9977, 0.5027, 0.082], ["Si", 0.2594, 0.7382, 0.0841], ["Si", 0.5022, 0.0032, 0.0844], ["Si", 0.7492, 0.2484, 0.0859], ["Si", 0.5018, 0.4998, 0.082], ["Si", 0.7499, 0.7434, 0.0838], ["Si", 0.1271, 0.3774, 0.0409], ["Si", 0.3781, 0.1263, 0.0412], ["Si", 0.1306, 0.8603, 0.044], ["Si", 0.3705, 0.6116, 0.0382], ["Si", 0.6281, 0.3672, 0.0414], ["Si", 0.882, 0.1208, 0.0502], ["Si", 0.6283, 0.875, 0.0444], ["Si", 0.8601, 0.613, 0.0375], ["Si", 0.973, 0.2619, 0.006], ["Si", 0.275, 0.9695, 0.0048], ["Si", 0.9838, 0.7539, 0.0032], ["Si", 0.2657, 0.4122, 0.9845], ["Si", 0.4927, 0.2635, 0.9979], ["Si", 0.7923, 0.9738, 0.0089], ["Si", 0.4819, 0.768, 0.0042], ["Si", 0.7575, 0.4543, 0.9904], ["O", 0.377, 0.8685, 0.9902], ["O", 0.0164, 0.5361, 0.8959], ["O", 0.5281, 0.3649, 0.6946], ["O", 0.2439, 0.2678, 0.9703], ["Ge", 0.4418, 0.3182, 0.6518], ["O", 0.0035, 0.9484, 0.4585], ["O", 0.1207, 0.7266, 0.829], ["Si", 0.9107, 0.7486, 0.5492], ["O", 0.9571, 0.123, 0.8729], ["O", 0.4715, 0.6021, 0.6972], ["O", 0.799, 0.7013, 0.8569], ["O", 0.7201, 0.1276, 0.8965], ["Ge", 0.3346, 0.0799, 0.615], ["O", 0.3192, 0.9629, 0.7958], ["O", 0.046, 0.4514, 0.5528], ["Si", 0.0562, 0.4604, 0.6027], ["Si", 0.046, 0.2148, 0.7292], ["Si", 0.927, 0.4835, 0.5245], ["O", 0.5633, 0.7355, 0.9628], ["O", 0.8058, 0.6962, 0.6855], ["O", 0.1721, 0.9355, 0.5174], ["Si", 0.8044, 0.1024, 0.7043], ["Si", 0.4825, 0.2345, 0.8455], ["O", 0.6161, 0.4603, 0.5606], ["O", 0.271, 0.5274, 0.8185], ["O", 0.8027, 0.2123, 0.6697], ["Si", 0.6462, 0.0881, 0.9379], ["O", 0.4485, 0.5931, 0.4743], ["Si", 0.1957, 0.6384, 0.7974], ["Si", 0.338, 0.8556, 0.7616], ["O", 0.2121, 0.7781, 0.5788], ["Si", 0.5311, 0.4912, 0.7236], ["O", 0.4601, 0.1813, 0.6226], ["Si", 0.9583, 0.4423, 0.8611], ["O", 0.3016, 0.7226, 0.7783], ["O", 0.4328, 0.4313, 0.6144], ["O", 0.7694, 0.8168, 0.9254], ["O", 0.373, 0.8966, 0.4334], ["O", 0.9978, 0.8259, 0.8891], ["O", 0.1912, 0.1544, 0.6178], ["O", 0.3637, 0.798, 0.5172], ["Si", 0.6511, 0.6775, 0.8506], ["Si", 0.7336, 0.826, 0.6953], ["O", 0.6222, 0.9725, 0.8001], ["Ge", 0.3233, 0.194, 0.7408], ["Si", 0.8122, 0.3341, 0.6402], ["Si", 0.6674, 0.1102, 0.7881], ["O", 0.3878, 0.3396, 0.8334], ["O", 0.5556, 0.1906, 0.9584], ["O", 0.5735, 0.7622, 0.8828], ["O", 0.0352, 0.6737, 0.9641], ["Ge", 0.6763, 0.4167, 0.8918], ["O", 0.7212, 0.8274, 0.7452], ["Si", 0.085, 0.1907, 0.8626], ["Si", 0.5036, 0.7014, 0.6613], ["O", 0.004, 0.7638, 0.5109], ["Si", 0.8189, 0.0866, 0.8613], ["O", 0.3104, 0.3138, 0.4567], ["O", 0.7272, 0.181, 0.4582], ["O", 0.9324, 0.118, 0.7289], ["O", 0.3705, 0.7612, 0.653], ["O", 0.9391, 0.4961, 0.8147], ["O", 0.3472, 0.9871, 0.5713], ["O", 0.1952, 0.7039, 0.9054], ["O", 0.9036, 0.5199, 0.7309], ["Si", 0.1374, 0.7999, 0.8721], ["Si", 0.9924, 0.4763, 0.7677], ["O", 0.9405, 0.3833, 0.6207], ["O", 0.4318, 0.6026, 0.5547], ["O", 0.8211, 0.3777, 0.5278], ["O", 0.6959, 0.1231, 0.7391], ["O", 0.1759, 0.769, 0.4565], ["Si", 0.789, 0.5543, 0.7025], ["O", 0.6903, 0.4635, 0.9447], ["Si", 0.6977, 0.3377, 0.5534], ["O", 0.0226, 0.1806, 0.967], ["O", 0.6222, 0.5349, 0.8601], ["O", 0.4173, 0.3921, 0.9852], ["Si", 0.4592, 0.6847, 0.5143], ["O", 0.5075, 0.0893, 0.4628], ["Si", 0.089, 0.8562, 0.4854], ["O", 0.4819, 0.8504, 0.7501], ["O", 0.5712, 0.9608, 0.9304], ["O", 0.2716, 0.3425, 0.762], ["Si", 0.6185, 0.8195, 0.9259], ["Si", 0.6277, 0.1273, 0.4907], ["Si", 0.2724, 0.8592, 0.6713], ["O", 0.6664, 0.9961, 0.5099], ["O", 0.8685, 0.606, 0.546], ["O", 0.0787, 0.6002, 0.6181], ["O", 0.634, 0.6374, 0.4294], ["O", 0.2054, 0.5007, 0.9491], ["O", 0.1674, 0.1377, 0.7389], ["Si", 0.1028, 0.7457, 0.6112], ["Si", 0.2814, 0.0302, 0.8385], ["O", 0.79, 0.9628, 0.6844], ["Si", 0.5132, 0.5294, 0.5882], ["O", 0.7645, 0.8176, 0.4632], ["O", 0.058, 0.3334, 0.8552], ["O", 0.172, 0.1744, 0.9022], ["O", 0.7292, 0.2941, 0.6004], ["Si", 0.2754, 0.8758, 0.5475], ["O", 0.5681, 0.2992, 0.8819], ["O", 0.2578, 0.8719, 0.7205], ["O", 0.8606, 0.3684, 0.4307], ["O", 0.1056, 0.5737, 0.7643], ["O", 0.0158, 0.3306, 0.7596], ["O", 0.6059, 0.7235, 0.8061], ["O", 0.7937, 0.8357, 0.5448], ["O", 0.8731, 0.3587, 0.9863], ["O", 0.5613, 0.6312, 0.6213], ["O", 0.6008, 0.8091, 0.6731], ["O", 0.5904, 0.7544, 0.514], ["Si", 0.3491, 0.4224, 0.7942], ["O", 0.8117, 0.9394, 0.8574], ["O", 0.1388, 0.819, 0.653], ["O", 0.1684, 0.1242, 0.8277], ["O", 0.9739, 0.7924, 0.5918], ["O", 0.062, 0.2659, 0.6815], ["O", 0.2243, 0.9214, 0.8685], ["O", 0.7866, 0.1427, 0.8165], ["O", 0.5628, 0.2039, 0.8045], ["Si", 0.1123, 0.6003, 0.9285], ["O", 0.3001, 0.2861, 0.6769], ["Si", 0.8512, 0.8188, 0.8826], ["O", 0.6706, 0.5347, 0.7322], ["O", 0.9765, 0.5081, 0.4777], ["Si", 0.6997, 0.8521, 0.5071], ["Si", 0.6078, 0.8427, 0.7763], ["O", 0.7679, 0.4566, 0.665], ["O", 0.7539, 0.0608, 0.9705], ["O", 0.3276, 0.9917, 0.6591], ["O", 0.1739, 0.3891, 0.6201], ["O", 0.4668, 0.476, 0.7682], ["O", 0.6238, 0.2298, 0.5278], ["O", 0.2128, 0.0273, 0.9634], ["Si", 0.1737, 0.27, 0.6492], ["O", 0.1294, 0.1389, 0.4337], ["Si", 0.1616, 0.1611, 0.9507], ["O", 0.8285, 0.3849, 0.8778], ["O", 0.4006, 0.1092, 0.8568], ["O", 0.896, 0.8741, 0.9937]]}, "structure_after_r2scan": {"lattice_angstrom": [[10.88, 0.0, 0.0], [0.0, 10.88, 0.0], [0.0, 0.0, 32.364]], "sites_fractional": [["Si", 0.0346, 0.0339, 0.4175], ["Si", 0.2355, 0.2462, 0.4207], ["Si", 0.9576, 0.4723, 0.4261], ["Si", 0.26, 0.797, 0.4166], ["Si", 0.4635, 0.0037, 0.4205], ["Si", 0.7603, 0.2565, 0.4165], ["Si", 0.5042, 0.5483, 0.4265], ["Si", 0.7236, 0.744, 0.4192], ["Si", 0.1151, 0.3842, 0.3812], ["Si", 0.3663, 0.1359, 0.3747], ["Si", 0.125, 0.8916, 0.3721], ["Si", 0.3648, 0.6375, 0.3803], ["Si", 0.6086, 0.3816, 0.3851], ["Si", 0.8781, 0.1255, 0.3765], ["Si", 0.6151, 0.8893, 0.3798], ["Si", 0.8732, 0.6302, 0.3819], ["Si", 0.0027, 0.2539, 0.3363], ["Si", 0.255, 0.0063, 0.3326], ["Si", 0.9994, 0.7496, 0.3371], ["Si", 0.247, 0.5023, 0.3385], ["Si", 0.5018, 0.2559, 0.3372], ["Si", 0.7499, 0.9998, 0.3366], ["Si", 0.4983, 0.7539, 0.3373], ["Si", 0.7455, 0.4994, 0.3396], ["Si", 0.125, 0.125, 0.2941], ["Si", 0.375, 0.375, 0.2941], ["Si", 0.125, 0.625, 0.2941], ["Si", 0.375, 0.875, 0.2941], ["Si", 0.625, 0.125, 0.2941], ["Si", 0.875, 0.375, 0.2941], ["Si", 0.625, 0.625, 0.2941], ["Si", 0.875, 0.875, 0.2941], ["Si", 0.0, 0.0, 0.2521], ["Si", 0.25, 0.25, 0.2521], ["Si", 0.0, 0.5, 0.2521], ["Si", 0.25, 0.75, 0.2521], ["Si", 0.5, 0.0, 0.2521], ["Si", 0.75, 0.25, 0.2521], ["Si", 0.5, 0.5, 0.2521], ["Si", 0.75, 0.75, 0.2521], ["Si", 0.125, 0.375, 0.2101], ["Si", 0.375, 0.125, 0.2101], ["Si", 0.125, 0.875, 0.2101], ["Si", 0.375, 0.625, 0.2101], ["Si", 0.625, 0.375, 0.2101], ["Si", 0.875, 0.125, 0.2101], ["Si", 0.625, 0.875, 0.2101], ["Si", 0.875, 0.625, 0.2101], ["Si", 0.0, 0.25, 0.1681], ["Si", 0.25, 0.0, 0.1681], ["Si", 0.0, 0.75, 0.1681], ["Si", 0.25, 0.5, 0.1681], ["Si", 0.5, 0.25, 0.1681], ["Si", 0.75, 0.0, 0.1681], ["Si", 0.5, 0.75, 0.1681], ["Si", 0.75, 0.5, 0.1681], ["Si", 0.125, 0.125, 0.1261], ["Si", 0.375, 0.375, 0.1261], ["Si", 0.125, 0.625, 0.1261], ["Si", 0.375, 0.875, 0.1261], ["Si", 0.625, 0.125, 0.1261], ["Si", 0.875, 0.375, 0.1261], ["Si", 0.625, 0.625, 0.1261], ["Si", 0.875, 0.875, 0.1261], ["Si", 0.0143, 0.9882, 0.0861], ["Si", 0.2528, 0.2448, 0.083], ["Si", 0.0012, 0.4985, 0.0811], ["Si", 0.2602, 0.7368, 0.0845], ["Si", 0.5051, 0.9995, 0.0839], ["Si", 0.7527, 0.2444, 0.0853], ["Si", 0.5063, 0.4937, 0.0821], ["Si", 0.7532, 0.7388, 0.0832], ["Si", 0.1297, 0.369, 0.0399], ["Si", 0.3784, 0.1187, 0.0401], ["Si", 0.1302, 0.8529, 0.0433], ["Si", 0.3785, 0.6122, 0.04], ["Si", 0.6285, 0.359, 0.04], ["Si", 0.884, 0.1143, 0.0494], ["Si", 0.6316, 0.8701, 0.0438], ["Si", 0.8609, 0.6053, 0.0361], ["Si", 0.975, 0.2527, 0.0045], ["Si", 0.2754, 0.9598, 0.0045], ["Si", 0.9853, 0.7443, 0.0016], ["Si", 0.2631, 0.394, 0.9822], ["Si", 0.4943, 0.2527, 0.9964], ["Si", 0.7963, 0.9654, 0.0081], ["Si", 0.4864, 0.7647, 0.0033], ["Si", 0.7591, 0.4436, 0.9893], ["O", 0.3804, 0.863, 0.9889], ["O", 0.0201, 0.5198, 0.8937], ["O", 0.5341, 0.3478, 0.6908], ["O", 0.2441, 0.2526, 0.9662], ["Ge", 0.4484, 0.2979, 0.6483], ["O", 0.0021, 0.9516, 0.4585], ["O", 0.1213, 0.704, 0.8268], ["Si", 0.9039, 0.7408, 0.5484], ["O", 0.9603, 0.1026, 0.8678], ["O", 0.4685, 0.5833, 0.6931], ["O", 0.8035, 0.6833, 0.8556], ["O", 0.7276, 0.1143, 0.8951], ["Ge", 0.3406, 0.0595, 0.6126], ["O", 0.3245, 0.9494, 0.7916], ["O", 0.0462, 0.4415, 0.5486], ["Si", 0.0557, 0.4449, 0.5985], ["Si", 0.0489, 0.1989, 0.7231], ["Si", 0.926, 0.4765, 0.5215], ["O", 0.5649, 0.7273, 0.9617], ["O", 0.8084, 0.6815, 0.6806], ["O", 0.171, 0.9271, 0.5171], ["Si", 0.8047, 0.0867, 0.6997], ["Si", 0.4876, 0.2171, 0.8422], ["O", 0.6161, 0.4537, 0.5548], ["O", 0.2732, 0.5066, 0.8146], ["O", 0.8013, 0.1954, 0.6646], ["Si", 0.6497, 0.0768, 0.9362], ["O", 0.4467, 0.576, 0.4727], ["Si", 0.1991, 0.62, 0.7948], ["Si", 0.3428, 0.8371, 0.7592], ["O", 0.2055, 0.7625, 0.5765], ["Si", 0.5329, 0.4746, 0.7195], ["O", 0.4689, 0.1562, 0.6219], ["Si", 0.9639, 0.4257, 0.8586], ["O", 0.3062, 0.7073, 0.7782], ["O", 0.4399, 0.407, 0.6095], ["O", 0.7734, 0.8015, 0.9237], ["O", 0.3668, 0.8935, 0.433], ["O", 0.0006, 0.8136, 0.8853], ["O", 0.2022, 0.1418, 0.6115], ["O", 0.354, 0.7784, 0.514], ["Si", 0.6554, 0.6611, 0.8491], ["Si", 0.7344, 0.8095, 0.6913], ["O", 0.6256, 0.9546, 0.7958], ["Ge", 0.3247, 0.1729, 0.7371], ["Si", 0.8134, 0.3191, 0.6361], ["Si", 0.6696, 0.0928, 0.7844], ["O", 0.3938, 0.3232, 0.8304], ["O", 0.5578, 0.18, 0.9564], ["O", 0.5781, 0.7463, 0.8812], ["O", 0.0344, 0.664, 0.9616], ["Ge", 0.6809, 0.4005, 0.8896], ["O", 0.7242, 0.8081, 0.7412], ["Si", 0.0883, 0.1718, 0.8597], ["Si", 0.5027, 0.6838, 0.6578], ["O", 0.9937, 0.7656, 0.5098], ["Si", 0.82, 0.0692, 0.8586], ["O", 0.317, 0.3167, 0.452], ["O", 0.7254, 0.1691, 0.4557], ["O", 0.9344, 0.1033, 0.7231], ["O", 0.3712, 0.7462, 0.6488], ["O", 0.9486, 0.4766, 0.8114], ["O", 0.3544, 0.9623, 0.5699], ["O", 0.1962, 0.6887, 0.9031], ["O", 0.9049, 0.5124, 0.7291], ["Si", 0.1396, 0.7823, 0.869], ["Si", 0.9976, 0.4618, 0.7637], ["O", 0.9418, 0.3628, 0.6154], ["O", 0.4256, 0.5878, 0.5531], ["O", 0.8214, 0.3689, 0.5242], ["O", 0.6993, 0.1075, 0.7355], ["O", 0.1671, 0.7656, 0.4552], ["Si", 0.7928, 0.5412, 0.6989], ["O", 0.6937, 0.448, 0.9425], ["Si", 0.6975, 0.3301, 0.5496], ["O", 0.0217, 0.1707, 0.965], ["O", 0.6252, 0.5184, 0.8581], ["O", 0.4152, 0.3794, 0.9834], ["Si", 0.4535, 0.6685, 0.5123], ["O", 0.5027, 0.0846, 0.4612], ["Si", 0.0835, 0.854, 0.4848], ["O", 0.486, 0.8275, 0.7473], ["O", 0.5765, 0.9492, 0.9274], ["O", 0.2774, 0.3202, 0.7591], ["Si", 0.6222, 0.807, 0.9241], ["Si", 0.6255, 0.1175, 0.4884], ["Si", 0.2715, 0.8399, 0.6688], ["O", 0.6599, 0.9851, 0.5075], ["O", 0.8671, 0.5969, 0.5439], ["O", 0.0724, 0.5838, 0.6155], ["O", 0.63, 0.6307, 0.4283], ["O", 0.2059, 0.4894, 0.9484], ["O", 0.1684, 0.1205, 0.7342], ["Si", 0.0977, 0.7294, 0.6093], ["Si", 0.2864, 0.0131, 0.8351], ["O", 0.7885, 0.947, 0.6802], ["Si", 0.5124, 0.5132, 0.5845], ["O", 0.7611, 0.8061, 0.4634], ["O", 0.0625, 0.3151, 0.8532], ["O", 0.1707, 0.1506, 0.9001], ["O", 0.7244, 0.2881, 0.597], ["Si", 0.2728, 0.8586, 0.5457], ["O", 0.5753, 0.2811, 0.8779], ["O", 0.2618, 0.8484, 0.7181], ["O", 0.8587, 0.361, 0.4306], ["O", 0.1122, 0.5578, 0.76], ["O", 0.0195, 0.3179, 0.7522], ["O", 0.6135, 0.7069, 0.8041], ["O", 0.7827, 0.8233, 0.5453], ["O", 0.8756, 0.3495, 0.9845], ["O", 0.561, 0.6125, 0.6182], ["O", 0.6007, 0.7904, 0.6699], ["O", 0.582, 0.7435, 0.5125], ["Si", 0.3537, 0.4029, 0.7909], ["O", 0.8087, 0.922, 0.8551], ["O", 0.1373, 0.7982, 0.6516], ["O", 0.1742, 0.1084, 0.8247], ["O", 0.9687, 0.7803, 0.5912], ["O", 0.0673, 0.2452, 0.6751], ["O", 0.2291, 0.9016, 0.8637], ["O", 0.7866, 0.125, 0.8137], ["O", 0.5635, 0.1857, 0.8002], ["Si", 0.1125, 0.5872, 0.9269], ["O", 0.3038, 0.2734, 0.672], ["Si", 0.8534, 0.8033, 0.8806], ["O", 0.6713, 0.5224, 0.7272], ["O", 0.9746, 0.5072, 0.4749], ["Si", 0.6921, 0.8406, 0.5067], ["Si", 0.6127, 0.8232, 0.7732], ["O", 0.7768, 0.4412, 0.6621], ["O", 0.7553, 0.05, 0.9695], ["O", 0.3195, 0.9754, 0.6571], ["O", 0.1757, 0.3752, 0.6146], ["O", 0.4695, 0.4575, 0.7641], ["O", 0.6235, 0.2212, 0.5249], ["O", 0.2094, 0.0126, 0.9629], ["Si", 0.1801, 0.2555, 0.6433], ["O", 0.1331, 0.1382, 0.4327], ["Si", 0.1593, 0.1447, 0.9488], ["O", 0.8325, 0.3706, 0.8743], ["O", 0.4052, 0.092, 0.8535], ["O", 0.8989, 0.8656, 0.9916]]}, "definitions": "The barrier for holes is the channel's valence edge less the insulator's, and that for electrons is the insulator's conduction edge less the channel's. By our own rule, the glass's valence edge passes over one filled level for every 20 anions, which in oxides usually puts it 0.2 to 0.7 eV under the highest, and with nitrogen can put it further. Its conduction edge passes over up to as many empty levels that are spread over fewer than ten atoms.", "notes_on_the_results": {"why_null": "Most of this design's stacks have no gap, so charge can cross their interfaces and pin the line-up. The mean barriers are left null, as are those of each stack with no gap."}, "run_times": ["r²SCAN and HSE06 on the channel's crystal in our DFT code (8 atoms): 26 s on 16 vCPUs (Intel Xeon).", "melt, quench and vibrations of the glass with PET-MAD, 6 runs (117 atoms): 914 to 1,904 s each on 4 vCPUs (AMD EPYC, Intel Xeon).", "r²SCAN relaxation of the glass in our DFT code, 6 runs (117 atoms): 102 to 720 s each on 16 vCPUs (AMD EPYC, Intel Xeon).", "levels of the glass in our DFT code, once with HSE06 and twice with dielectric-dependent PBE0, 6 runs (117 atoms): 226 to 558 s each on 16 vCPUs (AMD EPYC, Intel Xeon).", "melt and quench of the insulator on the channel with PET-MAD, 10 runs (230 atoms): 551 to 1,317 s each on 16 vCPUs (AMD EPYC, Intel Xeon).", "r²SCAN relaxation of the stack in our DFT code, 10 runs (230 atoms): 90 to 195 s each on 16 vCPUs (AMD EPYC, Intel Xeon)."]}